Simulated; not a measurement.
{"formula": "TiVRhAl", "space_group": "F-43m", "property": "Bader charges", "method": {"name": "r²SCAN, with Bader's analysis of the density", "program": "our DFT code", "known_error": "In our tests on over 100 crystals, our DFT code's and VASP's mean charges of an element differed by 0.01 e in the median, and by about 0.3 e at most, in perchlorates, where our DFT code's match a calculation with all the electrons."}, "notes": ["A Bader charge is not an oxidation state: in a salt it's usually smaller, and in an alloy it also counts how the atoms share the space.", "Our own script averages the atoms' charges, and gives any maximum of the density on a bond between two like atoms of a non-metal or metalloid to those atoms.", "The remaining notes are on the crystal's structure and ground state.", "In an intermetallic compound, boride, carbide or silicide of a transition metal, the gap in r²SCAN can be too wide as well as too narrow.", "r²SCAN can choose the wrong magnetic order, or give one to a crystal that really has none."], "values": {"mean_charges_e": {"Ti": 1.28, "V": 0.37, "Rh": -2.75, "Al": 1.1}, "mean_basin_volumes_Å3": {"Ti": 10.1, "V": 13.1, "Rh": 25.4, "Al": 9.4}}, "structure": {"cell": {"a": 6.148}, "sites": [["Ti", "4a", 0, 0, 0], ["V", "4c", 0.25, 0.25, 0.25], ["Rh", "4d", 0.75, 0.75, 0.75], ["Al", "4b", 0.5, 0.5, 0.5]], "relaxed_in": "r²SCAN", "starting_structure": "a calculated one from the Alexandria database"}, "ground_state": {"method": "r²SCAN", "program": "our DFT code", "energy_above_hull_meV_per_atom": 0, "magnetic_order": "ferromagnetic"}, "run_times": {"this_property": ["Our DFT code, r²SCAN single point with Bader charges (4 atoms, 9×9×9 k-mesh, spin-polarised): 13 s on 4 vCPUs (AMD EPYC)."]}}